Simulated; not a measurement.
{"material": "amorphous Ta₀.₇La₀.₃O₂.₂ on 4H-SiC", "family": "amorphous insulators on GaN and silicon carbide", "design": {"channel": "4H-SiC", "host": "Ta", "guest": "La", "share": 0.3, "nitrogen": 0}, "what": "one cell of amorphous Ta₀.₇La₀.₃O₂.₂", "formula": "La9Ta21O66", "method": "Quenched from the melt with the learned potential PET-MAD, which also gave the vibrations, and relaxed with its cell in r²SCAN (our DFT code). The gap with vibrations is from one snapshot, so its difference from the gap at rest is noisy. A gap is at Γ. It passes over one filled level for every 20 anions, and up to as many empty ones that are spread over fewer than ten atoms. The optical permittivity is from r²SCAN in VASP.", "check_against_measurements": {"summary": "Barriers for holes were compared with 18 photoemission values from three groups, mostly of simple oxides on GaN. A change of insulator within one group's values was 0.63 eV off, against 1.03 eV for predicting no change, but among the metal oxides alone it was hardly better than predicting no change. Barriers for electrons failed the same check (1.6 eV off, no better than no change), and oxynitrides, the interface's own dipole and the other properties are unchecked.", "properties": {"barrier for holes": {"bar": "missed, with an error in a change of 0.63 eV, where 0.5 was allowed and predicting no change gives 1.03", "least_change_taken_as_resolved": "0.65 eV"}}, "failed": {"barrier for electrons": "an error in a change of 1.63 eV, against a bar of 0.50 and 1.60 for predicting no change"}}, "caveats": ["The hybrid's gaps of these glasses can miss those of real films by about 2 eV either way. Silica's is 9.9 eV against a measured 8.9 (Afanas'ev and Stesmans, 2000), and MgO's barriers on GaN are 2.3 eV for holes and 0.1 for electrons, against a measured 1.2 and 2.8 (Supardan and colleagues, 2019)."], "caution": "Some of these results are doubtful; see the notes after them.", "quench_ps": 13.8, "partly_crystallised": false, "density_g_cm3": 7.457, "optical_permittivity_zz": 4.264, "gap_ev": {"r2scan": 4.204, "hse06": 5.168, "dielectric_dependent_pbe0": 5.793, "dielectric_dependent_pbe0_with_vibrations": 5.739}, "cations": {"La": {"anions_around": 7.667, "median_bond_angstrom": 2.509}, "Ta": {"anions_around": 5.857, "median_bond_angstrom": 1.971}}, "largest_force_left_ev_angstrom": 0.05, "structure_from_learned_potential": {"lattice_angstrom": [[11.103, 0.0, 0.0], [0.0, 11.103, 0.0], [0.0, 0.0, 11.103]], "sites_fractional": [["O", 0.7036, 0.7003, 0.3026], ["Ta", 0.519, 0.8943, 0.5591], ["O", 0.6562, 0.9142, 0.1751], ["O", 0.1342, 0.9073, 0.7526], ["Ta", 0.5646, 0.7995, 0.2561], ["Ta", 0.7919, 0.0243, 0.888], ["O", 0.9283, 0.5578, 0.0617], ["O", 0.08, 0.3514, 0.9143], ["O", 0.7678, 0.4829, 0.5575], ["O", 0.9435, 0.6217, 0.3807], ["Ta", 0.9807, 0.9611, 0.3513], ["O", 0.2163, 0.088, 0.5656], ["Ta", 0.4246, 0.5714, 0.4398], ["O", 0.4774, 0.7227, 0.8733], ["O", 0.4347, 0.5044, 0.6287], ["La", 0.6329, 0.6093, 0.6745], ["Ta", 0.2483, 0.0439, 0.7339], ["O", 0.693, 0.8777, 0.9126], ["Ta", 0.5409, 0.5743, 0.001], ["O", 0.3864, 0.1633, 0.758], ["O", 0.8051, 0.2323, 0.7118], ["La", 0.2863, 0.2824, 0.2513], ["O", 0.0673, 0.0253, 0.0653], ["O", 0.2483, 0.0231, 0.9068], ["O", 0.3617, 0.4369, 0.3738], ["O", 0.7793, 0.7171, 0.5535], ["O", 0.8329, 0.2767, 0.1193], ["O", 0.2706, 0.643, 0.495], ["O", 0.9167, 0.6575, 0.8224], ["O", 0.4112, 0.9325, 0.7119], ["La", 0.9419, 0.8113, 0.6677], ["O", 0.1387, 0.0246, 0.3269], ["O", 0.5644, 0.1987, 0.0676], ["O", 0.2014, 0.7967, 0.3163], ["O", 0.7871, 0.4421, 0.3344], ["O", 0.526, 0.311, 0.8457], ["O", 0.2947, 0.3141, 0.5899], ["O", 0.6184, 0.8374, 0.6982], ["O", 0.3692, 0.0984, 0.2815], ["Ta", 0.4661, 0.1687, 0.9378], ["La", 0.6794, 0.1232, 0.2351], ["La", 0.2186, 0.544, 0.6791], ["O", 0.4686, 0.996, 0.9487], ["O", 0.0778, 0.2531, 0.1637], ["O", 0.6037, 0.4509, 0.0859], ["Ta", 0.9822, 0.5329, 0.906], ["O", 0.4012, 0.8673, 0.2147], ["Ta", 0.2372, 0.4032, 0.9609], ["Ta", 0.7867, 0.1065, 0.5858], ["O", 0.8391, 0.9967, 0.7201], ["O", 0.1289, 0.1694, 0.7609], ["O", 0.5757, 0.2887, 0.3255], ["O", 0.4976, 0.727, 0.5408], ["O", 0.5699, 0.3146, 0.5879], ["O", 0.3178, 0.4064, 0.807], ["Ta", 0.3003, 0.9527, 0.3279], ["La", 0.2623, 0.6623, 0.155], ["O", 0.0363, 0.8441, 0.4719], ["O", 0.9776, 0.1769, 0.5954], ["O", 0.0709, 0.3757, 0.6628], ["La", 0.7157, 0.3355, 0.9475], ["O", 0.1991, 0.4488, 0.1199], ["O", 0.9389, 0.8919, 0.9081], ["O", 0.9185, 0.1652, 0.9093], ["O", 0.581, 0.9005, 0.396], ["O", 0.63, 0.0422, 0.5804], ["La", 0.9837, 0.4331, 0.2452], ["O", 0.8148, 0.0314, 0.0599], ["O", 0.6452, 0.5385, 0.8717], ["O", 0.1518, 0.564, 0.8899], ["O", 0.1602, 0.7886, 0.0186], ["O", 0.9064, 0.0979, 0.2623], ["O", 0.5934, 0.5305, 0.4412], ["Ta", 0.4346, 0.3297, 0.69], ["O", 0.885, 0.4104, 0.8295], ["Ta", 0.1095, 0.9207, 0.9387], ["O", 0.8606, 0.9935, 0.4756], ["Ta", 0.9572, 0.1555, 0.1043], ["O", 0.7673, 0.2168, 0.4511], ["O", 0.3637, 0.9271, 0.4801], ["O", 0.1214, 0.2987, 0.4015], ["O", 0.4441, 0.6589, 0.2939], ["Ta", 0.5283, 0.8741, 0.8427], ["Ta", 0.7833, 0.6036, 0.4267], ["Ta", 0.9715, 0.2637, 0.7635], ["Ta", 0.6687, 0.3583, 0.4422], ["O", 0.3749, 0.5353, 0.0044], ["La", 0.8125, 0.7946, 0.0826], ["O", 0.3283, 0.258, 0.0079], ["O", 0.1397, 0.5724, 0.301], ["O", 0.0632, 0.6473, 0.5895], ["O", 0.654, 0.1152, 0.8696], ["Ta", 0.1365, 0.2419, 0.5561], ["O", 0.5902, 0.7088, 0.0929], ["Ta", 0.1116, 0.6875, 0.4261], ["O", 0.9364, 0.8495, 0.24]]}, "structure_after_r2scan": {"lattice_angstrom": [[10.986, -0.101, -0.251], [-0.101, 11.119, -0.097], [-0.251, -0.097, 11.139]], "sites_fractional": [["O", 0.7111, 0.6929, 0.2975], ["Ta", 0.5197, 0.8913, 0.5632], ["O", 0.6618, 0.9163, 0.1872], ["O", 0.1588, 0.8937, 0.7636], ["Ta", 0.5692, 0.7951, 0.2534], ["Ta", 0.7979, 0.0137, 0.8832], ["O", 0.9264, 0.5642, 0.0505], ["O", 0.0743, 0.3559, 0.9055], ["O", 0.7729, 0.4809, 0.5638], ["O", 0.9502, 0.6187, 0.4029], ["Ta", 0.9868, 0.9603, 0.3537], ["O", 0.1903, 0.0909, 0.5682], ["Ta", 0.4251, 0.5672, 0.4408], ["O", 0.4689, 0.7139, 0.8539], ["O", 0.4377, 0.5069, 0.6303], ["La", 0.648, 0.6117, 0.6789], ["Ta", 0.2399, 0.0449, 0.7236], ["O", 0.7014, 0.8639, 0.9124], ["Ta", 0.5421, 0.5663, 0.9976], ["O", 0.3772, 0.1581, 0.7475], ["O", 0.8012, 0.2259, 0.7079], ["La", 0.2762, 0.2806, 0.2434], ["O", 0.0812, 0.0446, 0.0651], ["O", 0.2688, 0.0459, 0.9095], ["O", 0.3556, 0.4355, 0.3661], ["O", 0.782, 0.7173, 0.5538], ["O", 0.8126, 0.2613, 0.1202], ["O", 0.2754, 0.634, 0.5007], ["O", 0.8942, 0.6535, 0.8092], ["O", 0.411, 0.9244, 0.7119], ["La", 0.952, 0.8103, 0.671], ["O", 0.1466, 0.0248, 0.3257], ["O", 0.546, 0.1886, 0.0568], ["O", 0.2134, 0.7965, 0.3306], ["O", 0.7883, 0.438, 0.3427], ["O", 0.5066, 0.2979, 0.8481], ["O", 0.2955, 0.3016, 0.5779], ["O", 0.6253, 0.8434, 0.7007], ["O", 0.3742, 0.0998, 0.2679], ["Ta", 0.4318, 0.1556, 0.9324], ["La", 0.6635, 0.1359, 0.2306], ["La", 0.2765, 0.6296, 0.7194], ["O", 0.4743, 0.9831, 0.9499], ["O", 0.0633, 0.2656, 0.1628], ["O", 0.6035, 0.4447, 0.0826], ["Ta", 0.9721, 0.5356, 0.894], ["O", 0.4046, 0.8626, 0.2127], ["Ta", 0.2329, 0.4141, 0.9535], ["Ta", 0.7905, 0.0988, 0.5808], ["O", 0.8451, 0.9933, 0.7172], ["O", 0.108, 0.1452, 0.7759], ["O", 0.5697, 0.2976, 0.3298], ["O", 0.4871, 0.7227, 0.5547], ["O", 0.5666, 0.3196, 0.5938], ["O", 0.3106, 0.4233, 0.7961], ["Ta", 0.3086, 0.9556, 0.3234], ["La", 0.2625, 0.6646, 0.1617], ["O", 0.0466, 0.8466, 0.4767], ["O", 0.9715, 0.1782, 0.5903], ["O", 0.0691, 0.3692, 0.6668], ["La", 0.7054, 0.317, 0.9342], ["O", 0.2, 0.4526, 0.1144], ["O", 0.9602, 0.8931, 0.9017], ["O", 0.9069, 0.1676, 0.9151], ["O", 0.5809, 0.8734, 0.4044], ["O", 0.6296, 0.0377, 0.5733], ["La", 0.9769, 0.4413, 0.2431], ["O", 0.8288, 0.0114, 0.0567], ["O", 0.6353, 0.5248, 0.8661], ["O", 0.1443, 0.5743, 0.8884], ["O", 0.1841, 0.8105, 0.0284], ["O", 0.9103, 0.0926, 0.2638], ["O", 0.5962, 0.5324, 0.4483], ["Ta", 0.4258, 0.3387, 0.6887], ["O", 0.8739, 0.4052, 0.827], ["Ta", 0.1269, 0.9364, 0.9455], ["O", 0.8641, 0.9879, 0.4726], ["Ta", 0.9476, 0.1516, 0.1062], ["O", 0.7588, 0.2106, 0.4496], ["O", 0.3705, 0.9521, 0.4806], ["O", 0.1048, 0.3124, 0.3967], ["O", 0.4463, 0.6564, 0.299], ["Ta", 0.5303, 0.8691, 0.8424], ["Ta", 0.7845, 0.6005, 0.4281], ["Ta", 0.9699, 0.2595, 0.7634], ["Ta", 0.669, 0.3561, 0.4555], ["O", 0.3715, 0.5429, 0.9998], ["La", 0.8143, 0.7914, 0.0853], ["O", 0.3141, 0.2671, 0.0019], ["O", 0.1333, 0.5811, 0.2991], ["O", 0.0929, 0.6654, 0.6105], ["O", 0.6587, 0.0985, 0.8619], ["Ta", 0.1251, 0.2572, 0.5491], ["O", 0.5916, 0.7065, 0.0871], ["Ta", 0.1197, 0.69, 0.4361], ["O", 0.9482, 0.8433, 0.2427]]}, "notes_on_the_results": {"known_limit": "Against 12 measured cases on GaN and SiC, ten of this method's conduction edges were within about 0.8 eV, as often high as low. MgO's was about 3 eV too low, and that of an oxide of Al and Ti 1.5 eV too high. So a change in the barrier for electrons between insulators was no better than predicting none. "}, "run_times": ["r²SCAN and HSE06 on the channel's crystal in our DFT code (8 atoms): 8 s on 16 vCPUs (Intel Xeon).", "melt, quench and vibrations of the glass with PET-MAD, 6 runs (96 atoms): 793 to 2,011 s each on 4 vCPUs (AMD EPYC, Intel Xeon).", "r²SCAN relaxation of the glass in our DFT code, 6 runs (96 atoms): 142 to 574 s each on 16 vCPUs (AMD EPYC, Intel Xeon).", "levels of the glass in our DFT code, once with HSE06 and twice with dielectric-dependent PBE0, 6 runs (96 atoms): 222 to 411 s each on 16 vCPUs (AMD EPYC, Intel Xeon).", "melt and quench of the insulator on the channel with PET-MAD, 10 runs (276 atoms): 872 to 1,686 s each on 16 vCPUs (AMD EPYC, Intel Xeon).", "r²SCAN relaxation of the stack in our DFT code, 10 runs (372 atoms): 216 to 773 s each on 16 vCPUs (AMD EPYC, Intel Xeon)."]}